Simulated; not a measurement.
{"property": "capture of carriers at a defect's level", "host": "β-Si₃N₄", "formula": "Si3N4", "space_group": "P6_3/m", "defect": "Sb on a site of N", "symbol": "Sb_N", "level": "(+1/0)", "lies_on": "site 2 of N's 2 kinds (3 Si at a mean 1.74 Å in the crystal)", "series": ["Capture at the levels of Sb_N in β-Si₃N₄", "Capture at the (+1/0) level of Sb_N in β-Si₃N₄, alone and with a neighbouring defect", "Capture at the (+1/0) level of defects on a site of N in β-Si₃N₄", "Capture at the (+1/0) level of Sb on an anion's site, in several hosts"], "method": "Every value is calculated by DFT, and not measured, in our plane-wave PAW DFT code. Each is under its method's name: the screened hybrid HSE06; DD-r²SCAN, which is r²SCAN with a share of 1/ε∞ = 0.248 of unscreened exact exchange; the middle-range hybrid HISS; or plain r²SCAN, whose gap is too narrow. The cell has 168 sites, on r²SCAN's lattice, with one mean-value k-point and smooth cutoffs centred on 480 eV (HSE06 and HISS) and 510 eV (DD-r²SCAN and r²SCAN). Each charge's start came from a search of many sites, shapes and spins in r²SCAN and HSE06. HSE06 relaxed those starts. To find two states that a downhill path joins, one charge's structure is then given the other charge and relaxed. Each method relaxed both states at those spins, and followed each along the line through the minima, with closed shells kept unpolarised. Lower electronic states were searched for at both minima's structures, and not at the other points. The points take a looser SCF tolerance than the default, which moved a test's energy by under 0.2 meV. Where the carrier leaves its orbital on the defect, the difference of the two curves is extended as a straight line. Levels have Kumagai and Oba's correction (Phys. Rev. B 89, 195205), and count from that method's own band edges. The ions beyond the cell are added, as a second vibration that a point charge displaces, to the relaxation energies, Huang–Rhys factors, light, barriers and cross-sections. Cross-sections follow Alkauskas, Yan and Van de Walle (Phys. Rev. B 90, 075202), on each method's anharmonic curves. All take HSE06's electron–phonon coupling with the bands within 26 meV of the edge, uncorrected for the cell's charge, and a point charge's Sommerfeld factor at HSE06's harmonic mean mass. That analysis is by our own code. There is no spin–orbit coupling, dispersion term, vibrational entropy or narrowing of the gap by vibrations.", "lab_check": {"result": "This kind missed most of the marks that were set before it was compared with measurements. Only its levels passed. The figures are HSE06's, mostly for Si, Ge and GaN, and no gate oxide or silicon nitride was checked.", "levels": "Passed in HSE06 and DD-r²SCAN, and missed in the other two. 55 of 57 were found, and missed by 0.13 eV on average (10% of the gap), and by up to 0.67. DD-r²SCAN's missed by 0.13, HISS's by 0.18 and r²SCAN's by 0.28. Differences within a host missed by 0.14 eV, which is 90% of their mean size, though those over 0.2 eV had the right sign in 93% of pairs. The only three in oxides (Ga₂O₃ and ZnO) were all about 0.4 eV too shallow (34 to 71% of their depth). HSE06's gaps of GaN and AlN are 8% too narrow, and the other hybrids' 5 to 16% too wide. Oxides' gaps may be further off.", "relaxation_energies": "Missed. 20 were too large by 0.17 eV on average (53% of the measured mean), as an offset and not a factor, and the other hybrids' were larger still. In GaN about 0.07 eV of that comes from how the measured ones are defined. Changes within a host were good to 28%, and those over 0.1 eV had the right sign in 96% of pairs. Ten phonon energies were 37% too low, largely as they leave out the ions beyond the cell.", "light": "Missed. All 16 energies were too low, by 0.45 eV on average (17%; DD-r²SCAN's missed by 12% and HISS's by 11%) and by up to 1.3 in ZnO, though changes over 0.2 eV within a host all had the right sign. Ten widths in GaN were within 11% on average, but their order was unreliable.", "cross_sections": "Missed badly. 30 of 44 got a value. The 16 that release under three times their relaxation energy were off by a median factor of 10, and by up to 10⁵. The other 14 were off by a median factor of about 6,000, and by up to 10¹⁰ or more, nearly all too low, as were all 7 at attractive centres.", "barriers": "Missed. The cross-sections' own had a value for only 11, which missed by 0.02 eV on average, or as much as their size. Of the 16 classical barriers on the curves, 8 were under 0.1 eV, and the rest were 0.12 to 2.3 eV. So a high barrier or a small cross-section here doesn't show that the real capture is slow."}, "known_error": "A random sample, of 69 levels of 25 defects, was repeated in HSE06 in a cell about twice as large, at one k-point. In gaps over 2 eV the levels moved by 0.3% of the gap on average, the relaxation energies by 1.5% of their mean and the barriers by 5% of theirs. In narrower gaps those were 1.3%, 7% and 27%, the last mostly in a few cases. Cross-sections typically moved under twofold, but at worst by over 10⁵ (in Ge). By the later, fuller set of those repeats, about one in nine distances between the minima, and one in seven Huang–Rhys factors, moved by 10% or more. Searching 26 crossings in all coordinates changed their barriers by about 20% of their mean, and lowered 5 by over 0.1 eV. In a small cell, VASP's HSE06 repeated 172 sums of the two relaxation energies to 0.3% of their mean in the wider gaps, and to 0.5% in the narrower. In one more it ended in another electronic state, and was 55% higher. A barrier that rests on an extended curve is rough. Searching 47 defects again, with three times the random moves, found a state that was over 0.1 eV lower at 5 of their 154 stable charges (3%), all in oxides.", "definitions": "Q is the mass-weighted distance along the straight line from the higher charge's minimum (x = 0) to the lower's (x = 1). A charge's relaxation energy is its energy at the other's structure above its own minimum. Its phonon energy is from the cell's curvature along Q about that minimum, and its Huang–Rhys factor counts the phonons in its relaxation. A barrier on the curves is the least classical energy at which the two states meet, with the carrier at its band's edge. Tunnelling or a crossing off the line can make a real activation energy far lower, and a repulsive centre's field adds to it. Marcus's is (released − λ)²/4λ, for the mean relaxation energy λ, where the two are within twofold. A capture is inverted if it releases more than the final charge's relaxation energy. Light's energies are vertical ones, between the level and that band's edge. They're given where they lie in the gap and both charges keep the carrier on the defect, and don't show that it glows. A width is at half height, for a Gaussian. It takes one vibration along the line for all those in the cell, and so is narrower than they would give wherever soft and stiff ones both take part. A cross-section is for direct capture by many phonons alone, into one final structure, and is the coefficient over √(3kT/m), with the density-of-states mass. It leaves out capture through excited or hydrogen-like states, other vibrations, Auger capture and light, so a real one can be far larger. The carrier is taken to be in its band, though many oxides trap holes by themselves. A host's atom between the sites, with an empty site beside it, has sometimes just swung aside by about 1 Å, with its bonds whole. A small v is a vacancy.", "notes_with_values_in_HSE06_unless_they_name_another_method": ["Some of these results are doubtful; see the notes after them."], "band_gap_eV": {"HSE06": 5.77, "DD-r²SCAN": 6.95, "HISS": 6.62, "r²SCAN": 4.99}, "level_above_valence_band_eV": {"HSE06": 1.8, "DD-r²SCAN": 2.33, "HISS": 2.2, "r²SCAN": 1.27}, "distance_between_the_minima_u½Å": {"HSE06": 2.42, "DD-r²SCAN": 2.5, "HISS": 2.53, "r²SCAN": 2.45}, "longest_move_of_an_atom_Å": {"HSE06": 0.35, "DD-r²SCAN": 0.36, "HISS": 0.37, "r²SCAN": 0.35}, "part_of_each_relaxation_energy_from_ions_beyond_the_cell_eV": 0.21, "states": [{"charge": 1, "net_spin_μB": 1, "structure_in_HSE06": "One Sb lies between the sites, with 4 Si at 2.41 to 2.97 Å and 5 N at 2.69 to 3.06 Å. A 3-fold site of N is empty, 1.30 Å from the Sb. Of the host's other atoms, these have drawn together: N–Si from 3.11 to 1.96 Å and Si–Si from 3.00 to 2.51 Å.", "relaxation_energy_eV": {"HSE06": 1.14, "DD-r²SCAN": 1.2, "HISS": 1.24, "r²SCAN": 1.03}, "phonon_energy_meV": {"HSE06": 46, "DD-r²SCAN": 46, "HISS": 46, "r²SCAN": 43}, "Huang_Rhys_factor": {"HSE06": 22.0, "DD-r²SCAN": 23.0, "HISS": 24.0, "r²SCAN": 21.0}}, {"charge": 0, "net_spin_μB": 0, "structure_in_HSE06": "One Sb lies between the sites, with 4 Si at 2.34 to 2.91 Å and 4 N at 2.83 to 2.88 Å. A 3-fold site of N is empty, 1.25 Å from the Sb.", "relaxation_energy_eV": {"HSE06": 1.26, "DD-r²SCAN": 1.34, "HISS": 1.39, "r²SCAN": 1.23}, "phonon_energy_meV": {"HSE06": 45, "DD-r²SCAN": 46, "HISS": 47, "r²SCAN": 44}, "Huang_Rhys_factor": {"HSE06": 25.0, "DD-r²SCAN": 26.0, "HISS": 27.0, "r²SCAN": 25.0}}], "electron_capture": {"reaction": "Sb_N(+1) + e⁻ → Sb_N(0)", "centre": "attractive", "energy_released_eV": {"HSE06": 3.96, "DD-r²SCAN": 4.62, "HISS": 4.42, "r²SCAN": 3.72}, "barrier_on_the_curves_eV": {"HSE06": "over 2.5", "DD-r²SCAN": "over 2.5", "HISS": "over 2.5", "r²SCAN": "over 2.5"}, "Marcus's_barrier_eV": {"HSE06": 1.59, "DD-r²SCAN": 2.2, "HISS": 1.83, "r²SCAN": 1.48}, "emitted_light_eV": {"HSE06": 2.7, "DD-r²SCAN": 3.28, "HISS": 3.03, "r²SCAN": 2.49}, "its_width_at_0_K_eV": {"HSE06": 0.57, "DD-r²SCAN": 0.58, "HISS": 0.58, "r²SCAN": 0.56}, "absorbed_light_that_frees_the_carrier_eV": {"HSE06": 5.1, "DD-r²SCAN": 5.82, "HISS": 5.67, "r²SCAN": 4.75}, "doubts_on_the_cross_section": "In HSE06 the capture releases over three times its relaxation energy, where one vibration gives far too little, and other routes usually take over. An attractive centre often captures much faster through its hydrogen-like states.", "direct_multiphonon_cross_section_at_300_K_cm²": {"HSE06": "under 1e-24", "DD-r²SCAN": "under 1e-24", "HISS": "under 1e-24", "r²SCAN": "under 1e-24"}, "in_HSE06": {"coupling_eV_per_u½Å": 0.0035, "coupling_taken_at": "Sb_N(0)", "Sommerfeld_factor_at_300_K": 14.0}}, "hole_capture": {"reaction": "Sb_N(0) + h⁺ → Sb_N(+1)", "centre": "neutral", "energy_released_eV": {"HSE06": 1.8, "DD-r²SCAN": 2.33, "HISS": 2.2, "r²SCAN": 1.27}, "barrier_rests_on_an_extended_curve_in": "DD-r²SCAN, HISS and r²SCAN", "barrier_on_the_curves_eV": {"r²SCAN": 0.02}, "Marcus's_barrier_eV": {"HSE06": 0.08, "DD-r²SCAN": 0.22, "HISS": 0.15, "r²SCAN": 0.0}, "emitted_light_eV": {"HSE06": 0.67, "DD-r²SCAN": 1.13, "HISS": 0.96, "r²SCAN": 0.24}, "its_width_at_0_K_eV": {"DD-r²SCAN": 0.54, "HISS": 0.55}, "absorbed_light_that_frees_the_carrier_eV": {"HSE06": 3.06, "DD-r²SCAN": 3.67, "HISS": 3.59, "r²SCAN": 2.5}, "doubts_on_the_cross_section": "The coupling along the line is very weak, as it is where symmetry forbids it, so other vibrations, or a band just past the edge, may carry the capture.", "direct_multiphonon_cross_section_at_300_K_cm²": {"HSE06": 3.4e-19, "DD-r²SCAN": 3.7e-21, "HISS": 3e-20, "r²SCAN": 4.8e-18}, "its_range_among_the_hybrids_in_decades": 2.0, "in_HSE06": {"coupling_eV_per_u½Å": 0.0007, "coupling_taken_at": "Sb_N(+1)", "Sommerfeld_factor_at_300_K": 1.0, "coefficient_at_300_K_cm³_per_s": 3.9e-12, "cross_section_cm²": {"150 K": 3.7e-19, "450 K": 3.9e-19}, "its_activation_energy_near_300_K_eV": 0.0}}, "agreement_between_methods": {"the_level_lies": {"in the gap's lower half": "HSE06, DD-r²SCAN, HISS and r²SCAN"}, "the_lower_barrier_on_the_curves_is": {"the hole's": "HSE06, DD-r²SCAN, HISS and r²SCAN"}, "the_electron's_capture_is": {"inverted": "HSE06, DD-r²SCAN, HISS and r²SCAN"}, "the_hole's_capture_is": {"inverted": "HSE06, DD-r²SCAN, HISS and r²SCAN"}, "range_of_λ_among_the_hybrids_as_percent_of_its_mean": 9}, "atoms_in_HSE06": {"orbital_that_takes_the_carrier": "By Löwdin's projections at x = 0.5 and one k-point, which can make like atoms differ, it has 36% on Sb1 (mostly p), 13% on Si3 (mostly p), 12% on N1 (mostly p) and 12% on N2 (mostly p), and 2% on the half of the atoms that is furthest from the defect.", "bonds_and_near_distances_that_change_most_Å_from_+1_to_0": ["N5–Si3 1.959 → 2.493", "Si3–Sb1 2.611 → 2.340", "N5–Si4 1.836 → 1.759", "N5–Si6 1.829 → 1.765", "Si5–N5 1.830 → 1.766", "Si1–Sb1 2.414 → 2.378"], "columns": "atom | place at x = 0, in Å from the defect's middle | move to x = 1, in Å | moments at x = 0 and 1, in μB | Bader charges likewise", "nearest_atoms": ["Sb1 | -0.43 -0.48 0.00 | 0.07 0.00 0.00 | 0.35 0.00 | 0.01 -0.53", "Si1 | 1.31 -0.02 -1.60 | 0.02 -0.03 -0.01 | 0.02 0.00 | 2.44 2.45", "Si2 | 1.31 -0.02 1.60 | 0.02 -0.03 0.01 | 0.02 0.00 | 2.44 2.45", "Si3 | -1.94 1.65 0.00 | 0.31 -0.17 0.00 | 0.12 0.00 | 2.99 2.82", "N1 | -2.19 0.84 1.54 | -0.06 0.07 0.04 | 0.11 0.00 | -2.35 -2.38", "N2 | -2.19 0.84 -1.54 | -0.06 0.07 -0.04 | 0.11 0.00 | -2.35 -2.38", "N3 | 1.65 -1.75 -1.51 | 0.05 -0.02 -0.03 | 0.05 0.00 | -2.38 -2.39", "N4 | 1.65 -1.75 1.51 | 0.05 -0.02 0.03 | 0.04 0.00 | -2.38 -2.39", "N5 | -3.55 2.76 0.00 | -0.14 0.12 0.00 | 0.00 0.00 | -2.40 -2.38", "Si4 | -2.33 4.13 -0.01 | -0.06 -0.06 0.00 | 0.01 0.00 | 3.17 3.19", "Si5 | -4.53 2.39 1.50 | -0.01 0.02 -0.02 | 0.00 0.00 | 3.18 3.19", "Si6 | -4.53 2.39 -1.50 | -0.01 0.02 0.02 | 0.00 0.00 | 3.18 3.19"]}, "curves_in_HSE06": {"columns": "x | Q in u½Å | the cell's energy in eV above its own minimum, of Sb_N(+1) | of Sb_N(0). Brackets mark a point that the curve leaves out, as one charge's electrons are changing their state there or before it, and a dash one that wasn't obtained.", "points": ["-0.90 | -2.18 | 2.683 | 5.320", "-0.73 | -1.77 | 1.471 | 3.854", "-0.54 | -1.31 | 0.655 | 2.721", "-0.35 | -0.86 | 0.237 | 1.975", "0.00 | 0.00 | 0.000 | 1.056", "0.25 | 0.60 | 0.075 | 0.623", "0.50 | 1.21 | 0.266 | 0.299", "0.75 | 1.81 | 0.548 | 0.082", "1.00 | 2.42 | 0.931 | 0.000", "1.33 | 3.23 | 1.644 | 0.182", "1.60 | 3.86 | (2.356) | 0.628", "1.86 | 4.51 | – | 1.421", "2.14 | 5.17 | – | 2.617"]}, "host_crystal": {"primitive_cell_Å": ["0.0000 0.0000 -2.9061", "3.8027 -6.5865 0.0000", "-7.6055 0.0000 0.0000"], "supercell_matrix": [[0, 2, 1], [0, 1, -1], [-4, -1, 0]], "nearest_image_Å": 13.2, "means_over_directions_in_r²SCAN": {"optical_permittivity": 4.02, "static_permittivity": 7.75, "mean_longitudinal_optical_phonon_meV": 130}, "masses_of_one_band_and_valley_in_HSE06": {"electron": {"density_of_states": 0.71, "harmonic_mean": 0.47}, "hole": {"density_of_states": 1.0, "harmonic_mean": 0.96}}}, "notes_on_the_results": {"notes_with_values_in_HSE06_unless_they_name_another_method": ["In Sb_N(+1), Sb has left its site.", "Sb_N(+1) is never the lowest charge (a negative U), by at least 0.11 eV: +2 and 0 are equal at 1.91 eV from the valence band's edge, though their lowest states and its own aren't all on one kind of site.", "In Sb_N(0), Sb has left its site."]}, "run_times": ["HSE06 relaxation and search for lower electronic states in our DFT code, 3 runs (168 atoms): 19 to 30 s each on one H200.", "HSE06 in our DFT code: both charges' relaxations, the points of both curves, and the searches for lower electronic states (168 atoms): 136 s on one H100.", "HSE06 relaxation of the perfect supercell, and band edges in the primitive cell, in our DFT code (168 atoms): 27 s on one H200.", "HSE06 electron–phonon couplings with the band edges in our DFT code (168 atoms): 79 s on one H200.", "DD-r²SCAN in our DFT code: both charges' relaxations, the points of both curves, and the searches for lower electronic states (168 atoms): 167 s on one H200.", "DD-r²SCAN relaxation of the perfect supercell, and band edges in the primitive cell, in our DFT code (168 atoms): 17 s on one H200.", "HISS in our DFT code: both charges' relaxations, the points of both curves, and the searches for lower electronic states (168 atoms): 170 s on one H100.", "HISS relaxation of the perfect supercell, and band edges in the primitive cell, in our DFT code (168 atoms): 37 s on one H200.", "r²SCAN in our DFT code: both charges' relaxations, the points of both curves, and the searches for lower electronic states (168 atoms): 344 s on 32 vCPUs (AMD EPYC).", "r²SCAN relaxation of the perfect supercell, and band edges in the primitive cell, in our DFT code (168 atoms): 12 s on 32 vCPUs (AMD EPYC)."]}